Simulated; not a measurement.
{"formula": "SrPdIn2Si", "space_group": "I4mm", "property": "band gap", "method": {"name": "HSE06, without phonons or spin–orbit coupling", "program": "dft", "known_error": "In our tests HSE06 closed several narrow gaps, of up to 0.3 eV, and an optical one of 0.75 eV. A zero can also be false where the real crystal has a lower symmetry."}, "values": {"band_gap_eV": 0.0, "band_gap_with_spin_orbit_eV": null}, "structure": {"cell": {"a": 4.449, "c": 11.624}, "sites": [["Sr", "2a", 0, 0, 0], ["Pd", "2a", 0, 0, 0.3873], ["In", "4b", 0, 0.5, 0.249], ["Si", "2a", 0, 0, 0.5917]], "relaxed_in": "r²SCAN", "starting_structure": "a guess, made by putting other elements into a known structure and scaling its cell"}, "ground_state": {"method": "r²SCAN", "program": "dft", "energy_above_hull_meV_per_atom": 21, "band_gap_eV": 0.0, "magnetic_order": "none"}, "notes_on_the_results": {"notes": ["HSE06 with spin–orbit coupling wasn't run, since so plain a metal would have no gap with it either."]}, "run_times": {"this_property": ["HSE06 single point with band energies (5 atoms, 147 k-points, bands at 6 k-points): 14 s on 16 vCPUs (AMD EPYC)."]}}